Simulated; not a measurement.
{"material": "amorphous Hf₄₉Si₂₆La₂₅ oxide", "nominal_atomic_percent": {"Hf": 17.04, "La": 8.7, "O": 65.22, "Si": 9.04}, "how_its_cells_were_made": "The learned potential PET-MAD-S 1.6 cooled 6 melts of about 100 atoms (starting temperature 4400 to 4500 K) at 96 to 99 K/ps, with its pressure corrected to DFT's, to 45% of their starting temperature, and then to 300 K in a few ps. VASP, in r²SCAN+rVV10 without spin, then relaxed each glass's atoms and volume at 0 K. Springs kept the hot anions from pairing. So fast a quench leaves more disorder than a real glass has, and the composition may really crystallise or unmix.", "cell": "Number 4 of 6. One cell's values scatter about the glass's.", "atoms_in_the_cell": {"Hf": 17, "La": 8, "O": 64, "Si": 9}, "structure": {"method": "A learned potential's quench, last relaxed in r²SCAN+rVV10 by our DFT code.", "cubic_cell_side_angstrom": 10.971, "positions_angstrom": {"Hf": [[1.31, 6.84, 5.89], [3.84, 7.82, 8.68], [0.97, 10.25, 4.53], [6.14, 8.85, 10.49], [4.2, 10.63, 6.07], [6.8, 2.27, 6.67], [1.63, 2.11, 10.09], [4.68, 3.22, 9.71], [9.87, 7.39, 3.08], [4.32, 6.33, 0.58], [6.62, 7.87, 6.54], [8.04, 10.44, 8.11], [4.48, 5.39, 4.0], [9.68, 2.18, 8.23], [9.58, 0.09, 2.37], [9.94, 8.31, 10.75], [3.14, 2.99, 1.87]], "La": [[10.13, 4.45, 5.47], [5.92, 9.36, 3.04], [7.51, 5.62, 9.95], [1.22, 5.52, 9.06], [7.53, 3.21, 2.29], [0.94, 9.79, 8.05], [2.48, 2.78, 6.5], [2.26, 9.89, 0.52]], "O": [[2.52, 1.33, 0.88], [2.63, 6.54, 4.33], [1.26, 3.23, 2.47], [4.37, 4.56, 5.85], [3.48, 9.5, 7.52], [5.56, 7.82, 1.19], [4.94, 1.37, 6.74], [10.32, 7.08, 1.26], [5.81, 10.47, 0.92], [9.94, 10.06, 0.76], [9.91, 0.22, 7.92], [4.66, 7.4, 3.57], [7.57, 0.36, 6.14], [3.23, 2.08, 8.86], [10.12, 1.96, 10.33], [5.99, 1.89, 10.55], [8.04, 10.42, 3.63], [5.03, 6.66, 7.27], [10.06, 0.0, 5.08], [7.8, 7.57, 3.24], [6.57, 6.25, 5.18], [4.76, 0.39, 4.1], [7.62, 1.49, 8.34], [6.23, 5.26, 2.9], [10.96, 6.44, 4.36], [2.13, 7.28, 7.7], [1.34, 4.89, 6.44], [7.91, 1.02, 1.33], [6.02, 4.0, 7.87], [0.5, 4.0, 10.72], [7.94, 6.69, 7.71], [0.65, 0.65, 2.92], [5.51, 9.16, 5.48], [9.46, 8.77, 8.51], [3.73, 5.0, 2.19], [10.47, 6.61, 6.99], [8.82, 4.17, 0.65], [2.61, 9.24, 3.68], [0.53, 2.6, 4.89], [5.53, 4.7, 10.91], [0.86, 8.57, 10.07], [6.44, 9.06, 8.2], [7.44, 10.58, 10.07], [10.54, 9.23, 3.22], [5.47, 7.03, 9.77], [1.42, 0.2, 9.76], [0.68, 2.7, 8.13], [4.06, 9.21, 10.13], [9.26, 4.01, 9.14], [2.82, 7.59, 1.69], [2.26, 0.32, 5.75], [3.66, 2.9, 4.07], [6.36, 2.55, 4.59], [9.71, 2.21, 2.91], [3.12, 3.62, 10.9], [9.93, 6.52, 9.49], [7.92, 7.87, 10.7], [8.67, 5.2, 3.69], [0.8, 8.8, 5.83], [8.72, 3.01, 6.56], [2.97, 6.61, 10.14], [8.33, 9.0, 6.0], [3.65, 4.64, 8.35], [5.19, 2.29, 2.25]], "Si": [[4.82, 5.03, 7.32], [6.78, 0.63, 0.22], [9.44, 7.18, 8.07], [5.01, 1.97, 3.84], [0.34, 2.25, 3.32], [7.33, 6.1, 3.76], [9.92, 3.57, 10.6], [3.07, 7.74, 3.26], [8.55, 10.42, 5.19]]}}, "density": {"method": "The volume that VASP's r²SCAN+rVV10 gave after the learned potential's quench.", "known_error": "It was 4% from the measured density (root mean square) in 45 oxide glasses and dense films.", "g_per_cm3": 6.82}, "thermal_conductivity": {"method": "Calculated by the harmonic theory of Allen and Feldman, in r²SCAN+rVV10 without spin, by our plane-wave PAW DFT code. That relaxed the cell's atoms again at its volume, to 0.003 eV/Å, and found its force constants by perturbation theory, at 500 eV and Γ. They were interpolated to 4×4×4 wavevectors, with the long-ranged forces of the Born charges. A mode's diffusivity sums its couplings to the others by the heat flux, and we gave that sum's delta function a Gaussian's standard deviation of 1.1 meV, which is four spacings of the lower half of the modes. The modes have Bose–Einstein statistics, and the structure is frozen at every temperature. Anharmonicity, the long free paths of sound waves, any electrons' heat and a film's interfaces are left out.", "known_error": "It usually reads low, and it failed its check on films. For about 55 bulk oxide glasses at room temperature, it gave a median 0.8 of the measured value, and 0.65 to 1.1 for eight in ten. About a quarter of those were measured as diffusivities, which we multiplied by our own heat capacities. For 19 oxide and nitride films the median was 0.8 too, but that range was 0.5 to 1.6, and it predicted the changes between one laboratory's films no better than assuming none. In–Zn and In–Ga–Zn oxides read 0.45 to 0.75, and no oxide of Hf or Zr could be checked. Other temperatures are nearly unchecked, and the cold values can be much lower still, as Si₃N₄'s was at 100 K.", "cautions": ["Some of these results are doubtful; see the notes after them."], "at_300_k_w_per_m_k": 0.673, "along_x_y_and_z_at_300_k_w_per_m_k": [0.673, 0.65, 0.695], "by_temperature_w_per_m_k": {"100 K": 0.362, "150 K": 0.481, "200 K": 0.566, "250 K": 0.628, "300 K": 0.673, "400 K": 0.73, "500 K": 0.763, "600 K": 0.784}, "notes_on_the_results": {"cautions": ["In this cell, some interpolated modes away from Γ are imaginary, and are left out."]}}, "dielectric_response": {"method": "Perturbation theory in r²SCAN+rVV10 by our DFT code, on a shifted 2×2×2 mesh, with the ions' part from the harmonic modes at Γ. One soft mode can dominate that part in a cell.", "known_error": "These weren't themselves checked against measurements. In 356 oxide cells both constants were a median 2% above those of a method in VASP, whose static constant erred by about 25% against measured oxides. That one was 1.6 to 1.8 times too high for five of nine films with much La or Zr, and only 0.4 to 0.6 of the four highest measured constants, those of Nb₂O₅, SrTa₂O₆, LaLuO₃ and a bismuth borate.", "electronic_dielectric_constant": 3.73, "static_dielectric_constant": 18.4, "mean_born_charges_e": {"Hf": 4.83, "La": 4.25, "O": -2.27, "Si": 3.25}}, "run_times": ["r²SCAN+rVV10 relaxation, perturbation theory with a field and Allen–Feldman sums in our DFT code (98 atoms): 808 s on 16 vCPUs (AMD EPYC)."]}